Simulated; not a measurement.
{"material": "amorphous Zr₀.₉Sn₀.₁O₂ on 4H-SiC", "family": "amorphous insulators on GaN and silicon carbide", "design": {"channel": "4H-SiC", "host": "Zr", "guest": "Sn", "share": 0.1, "nitrogen": 0}, "what": "one cell of amorphous Zr₀.₉Sn₀.₁O₂", "formula": "Sn3Zr30O66", "method": "Quenched from the melt with the learned potential PET-MAD, which also gave the vibrations, and relaxed with its cell in r²SCAN (our DFT code). The gap with vibrations is from one snapshot, so its difference from the gap at rest is noisy. A gap is at Γ. It passes over one filled level for every 20 anions, and up to as many empty ones that are spread over fewer than ten atoms. The optical permittivity is from r²SCAN in VASP.", "check_against_measurements": {"summary": "Barriers for holes were compared with 18 photoemission values from three groups, mostly of simple oxides on GaN. A change of insulator within one group's values was 0.63 eV off, against 1.03 eV for predicting no change, but among the metal oxides alone it was hardly better than predicting no change. Barriers for electrons failed the same check (1.6 eV off, no better than no change), and oxynitrides, the interface's own dipole and the other properties are unchecked.", "properties": {"barrier for holes": {"bar": "missed, with an error in a change of 0.63 eV, where 0.5 was allowed and predicting no change gives 1.03", "least_change_taken_as_resolved": "0.65 eV"}}, "failed": {"barrier for electrons": "an error in a change of 1.63 eV, against a bar of 0.50 and 1.60 for predicting no change"}}, "known_limit": "Against 12 measured cases on GaN and SiC, ten of this method's conduction edges were within about 0.8 eV, as often high as low. MgO's was about 3 eV too low, and that of an oxide of Al and Ti 1.5 eV too high. So a change in the barrier for electrons between insulators was no better than predicting none.", "caveats": ["By our own rule, a cell is partly crystallised if its cations' strongest Bragg peak is over half a perfect crystal's. Glassy ones have 0.15 to 0.4 of it, and some lie between.", "The hybrid's gaps of these glasses can miss those of real films by about 2 eV either way. Silica's is 9.9 eV against a measured 8.9 (Afanas'ev and Stesmans, 2000), and MgO's barriers on GaN are 2.3 eV for holes and 0.1 for electrons, against a measured 1.2 and 2.8 (Supardan and colleagues, 2019)."], "quench_ps": 14.4, "partly_crystallised": false, "density_g_cm3": 5.459, "optical_permittivity_zz": 4.511, "gap_ev": {"r2scan": 3.719, "hse06": 4.771, "dielectric_dependent_pbe0": 5.261, "dielectric_dependent_pbe0_with_vibrations": 4.803}, "cations": {"Sn": {"anions_around": 5.667, "median_bond_angstrom": 2.054}, "Zr": {"anions_around": 6.567, "median_bond_angstrom": 2.135}}, "largest_force_left_ev_angstrom": 0.043, "structure_from_learned_potential": {"lattice_angstrom": [[10.782, 0.0, 0.0], [0.0, 10.782, 0.0], [0.0, 0.0, 10.782]], "sites_fractional": [["Sn", 0.1732, 0.7104, 0.3511], ["O", 0.3261, 0.6468, 0.2746], ["O", 0.8635, 0.9621, 0.2342], ["O", 0.9351, 0.9253, 0.9815], ["Zr", 0.3508, 0.781, 0.0536], ["Zr", 0.6871, 0.0274, 0.1816], ["Zr", 0.4342, 0.3387, 0.5287], ["Zr", 0.1342, 0.2438, 0.042], ["O", 0.4792, 0.206, 0.6695], ["O", 0.0931, 0.3702, 0.383], ["O", 0.5011, 0.12, 0.1569], ["Zr", 0.4291, 0.0478, 0.5805], ["O", 0.1471, 0.3439, 0.8291], ["O", 0.0918, 0.6005, 0.4781], ["O", 0.7109, 0.764, 0.4961], ["Zr", 0.4889, 0.2704, 0.0385], ["Zr", 0.3288, 0.689, 0.6476], ["O", 0.0615, 0.8528, 0.3319], ["Zr", 0.2952, 0.457, 0.88], ["O", 0.899, 0.2429, 0.4236], ["O", 0.3078, 0.4468, 0.4392], ["O", 0.7721, 0.9819, 0.5467], ["O", 0.9962, 0.2706, 0.1838], ["O", 0.6945, 0.6107, 0.0008], ["O", 0.6507, 0.3681, 0.0638], ["Zr", 0.604, 0.5815, 0.8285], ["O", 0.6991, 0.2381, 0.5667], ["O", 0.2115, 0.0692, 0.4127], ["Zr", 0.0112, 0.6851, 0.6994], ["Zr", 0.0265, 0.9085, 0.1455], ["Sn", 0.157, 0.1744, 0.7322], ["O", 0.7992, 0.4441, 0.2375], ["O", 0.9841, 0.5063, 0.6504], ["O", 0.9485, 0.2972, 0.9603], ["Zr", 0.2657, 0.4423, 0.2521], ["Zr", 0.9011, 0.0827, 0.8853], ["O", 0.0966, 0.57, 0.2329], ["Zr", 0.3583, 0.0697, 0.2919], ["O", 0.747, 0.4347, 0.8096], ["O", 0.4637, 0.684, 0.5079], ["Zr", 0.9337, 0.527, 0.3514], ["O", 0.1695, 0.7747, 0.7151], ["O", 0.5742, 0.1667, 0.8941], ["O", 0.2554, 0.5224, 0.6883], ["O", 0.8247, 0.2176, 0.7628], ["Zr", 0.067, 0.1824, 0.3354], ["Zr", 0.1391, 0.4224, 0.5601], ["O", 0.2589, 0.2776, 0.6054], ["O", 0.4848, 0.4203, 0.8832], ["O", 0.101, 0.1137, 0.9038], ["O", 0.02, 0.2792, 0.6408], ["O", 0.6907, 0.6396, 0.6766], ["Zr", 0.8223, 0.2972, 0.1079], ["O", 0.0127, 0.563, 0.8759], ["O", 0.4472, 0.1794, 0.4281], ["Zr", 0.6327, 0.5819, 0.5064], ["Zr", 0.9358, 0.3934, 0.7935], ["O", 0.9629, 0.8133, 0.5637], ["O", 0.6442, 0.892, 0.2975], ["O", 0.4032, 0.9107, 0.9374], ["O", 0.7603, 0.9822, 0.8068], ["O", 0.1734, 0.434, 0.0618], ["O", 0.5525, 0.4437, 0.6448], ["O", 0.8783, 0.6906, 0.3351], ["O", 0.7936, 0.1251, 0.0359], ["O", 0.5404, 0.9393, 0.6859], ["Zr", 0.1171, 0.9362, 0.5461], ["O", 0.6147, 0.6317, 0.3164], ["Zr", 0.4894, 0.7803, 0.3269], ["Sn", 0.0842, 0.6125, 0.0428], ["O", 0.1617, 0.7849, 0.098], ["Zr", 0.7962, 0.7837, 0.9661], ["O", 0.8688, 0.7613, 0.7916], ["Zr", 0.8473, 0.8641, 0.4028], ["O", 0.9849, 0.0376, 0.4496], ["O", 0.2494, 0.8066, 0.4948], ["O", 0.3166, 0.2674, 0.971], ["Zr", 0.7224, 0.8359, 0.6729], ["O", 0.667, 0.9131, 0.0348], ["O", 0.2582, 0.0274, 0.6612], ["Zr", 0.5666, 0.9694, 0.8795], ["O", 0.7971, 0.4807, 0.4765], ["O", 0.1177, 0.0698, 0.1623], ["O", 0.2642, 0.623, 0.966], ["O", 0.5641, 0.414, 0.4044], ["O", 0.444, 0.948, 0.4234], ["O", 0.9281, 0.7109, 0.0807], ["O", 0.4331, 0.6538, 0.7919], ["Zr", 0.6371, 0.2874, 0.7473], ["O", 0.3661, 0.8935, 0.2121], ["O", 0.4356, 0.4323, 0.1567], ["Zr", 0.7248, 0.3185, 0.3977], ["O", 0.5009, 0.7004, 0.1234], ["O", 0.6343, 0.7819, 0.8451], ["Zr", 0.8723, 0.1375, 0.5802], ["O", 0.0104, 0.0448, 0.6922], ["O", 0.2545, 0.2498, 0.2311], ["Zr", 0.603, 0.5404, 0.1551], ["O", 0.7261, 0.2016, 0.2511]]}, "structure_after_r2scan": {"lattice_angstrom": [[10.648, 0.168, 0.266], [0.168, 10.769, 0.277], [0.266, 0.277, 11.023]], "sites_fractional": [["Sn", 0.169, 0.7047, 0.3547], ["O", 0.3299, 0.6664, 0.2716], ["O", 0.8693, 0.9809, 0.2482], ["O", 0.935, 0.8953, 0.9922], ["Zr", 0.3554, 0.7803, 0.0832], ["Zr", 0.6945, 0.0278, 0.1796], ["Zr", 0.4294, 0.3447, 0.522], ["Zr", 0.1205, 0.2524, 0.0279], ["O", 0.4705, 0.2089, 0.6709], ["O", 0.095, 0.3606, 0.3752], ["O", 0.5106, 0.1203, 0.1609], ["Zr", 0.4489, 0.0472, 0.587], ["O", 0.1522, 0.3469, 0.8247], ["O", 0.0484, 0.5951, 0.4487], ["O", 0.7426, 0.7497, 0.5074], ["Zr", 0.487, 0.2671, 0.0379], ["Zr", 0.3324, 0.6998, 0.6423], ["O", 0.0624, 0.8542, 0.3235], ["Zr", 0.2887, 0.4666, 0.8907], ["O", 0.8996, 0.2352, 0.4262], ["O", 0.3011, 0.455, 0.424], ["O", 0.7658, 0.9782, 0.5509], ["O", 0.9928, 0.2807, 0.1791], ["O", 0.6808, 0.5924, 0.0063], ["O", 0.6442, 0.3605, 0.0621], ["Zr", 0.5914, 0.5719, 0.8411], ["O", 0.7002, 0.2398, 0.5701], ["O", 0.2079, 0.0694, 0.4102], ["Zr", 0.0385, 0.682, 0.7101], ["Zr", 0.0269, 0.9257, 0.1494], ["Sn", 0.1583, 0.1842, 0.7263], ["O", 0.7803, 0.4468, 0.228], ["O", 0.9752, 0.5132, 0.6683], ["O", 0.9433, 0.3458, 0.9598], ["Zr", 0.2584, 0.4299, 0.2501], ["Zr", 0.9012, 0.0507, 0.8803], ["O", 0.1067, 0.573, 0.2288], ["Zr", 0.37, 0.0753, 0.3039], ["O", 0.7313, 0.4329, 0.7964], ["O", 0.471, 0.6902, 0.5077], ["Zr", 0.9162, 0.5555, 0.306], ["O", 0.1833, 0.8069, 0.7072], ["O", 0.5721, 0.1565, 0.896], ["O", 0.2133, 0.5677, 0.6352], ["O", 0.8178, 0.2073, 0.7708], ["Zr", 0.0656, 0.1813, 0.3293], ["Zr", 0.1165, 0.4324, 0.5418], ["O", 0.2517, 0.2998, 0.6012], ["O", 0.486, 0.4037, 0.8783], ["O", 0.084, 0.1246, 0.8958], ["O", 0.0123, 0.2812, 0.6374], ["O", 0.6511, 0.6447, 0.6818], ["Zr", 0.8187, 0.3025, 0.1025], ["O", 0.1133, 0.5981, 0.8655], ["O", 0.4559, 0.1813, 0.4345], ["Zr", 0.6406, 0.5798, 0.5075], ["Zr", 0.9161, 0.3754, 0.7832], ["O", 0.9761, 0.8142, 0.5746], ["O", 0.6382, 0.9023, 0.3016], ["O", 0.4059, 0.9077, 0.9543], ["O", 0.7701, 0.9615, 0.8014], ["O", 0.1666, 0.4351, 0.056], ["O", 0.5435, 0.4391, 0.6299], ["O", 0.868, 0.7226, 0.2994], ["O", 0.8197, 0.1269, 0.033], ["O", 0.547, 0.9304, 0.6987], ["Zr", 0.1293, 0.9394, 0.5538], ["O", 0.6197, 0.636, 0.3246], ["Zr", 0.4903, 0.7846, 0.3331], ["Sn", 0.1026, 0.6218, 0.0438], ["O", 0.1549, 0.7929, 0.0933], ["Zr", 0.7924, 0.7542, 0.9733], ["O", 0.8711, 0.7272, 0.8018], ["Zr", 0.8654, 0.8696, 0.4142], ["O", 0.9859, 0.0312, 0.4586], ["O", 0.2417, 0.7956, 0.4861], ["O", 0.311, 0.2717, 0.9798], ["Zr", 0.7285, 0.8208, 0.6791], ["O", 0.679, 0.9118, 0.0365], ["O", 0.2667, 0.043, 0.6531], ["Zr", 0.5692, 0.9588, 0.8892], ["O", 0.8055, 0.4821, 0.4547], ["O", 0.1142, 0.0815, 0.1509], ["O", 0.3033, 0.6141, 0.0119], ["O", 0.5667, 0.4179, 0.3966], ["O", 0.4383, 0.9455, 0.442], ["O", 0.9174, 0.6408, 0.0708], ["O", 0.4042, 0.6132, 0.7925], ["Zr", 0.6208, 0.2852, 0.7463], ["O", 0.3672, 0.9067, 0.2244], ["O", 0.4341, 0.4253, 0.1628], ["Zr", 0.7299, 0.3161, 0.3925], ["O", 0.5181, 0.7095, 0.1387], ["O", 0.6323, 0.7708, 0.8606], ["Zr", 0.868, 0.1286, 0.5845], ["O", 0.0142, 0.0448, 0.6954], ["O", 0.2604, 0.242, 0.2374], ["Zr", 0.5948, 0.5316, 0.1739], ["O", 0.7278, 0.2014, 0.2521]]}, "run_times": ["r²SCAN and HSE06 on the channel's crystal in our DFT code (8 atoms): 8 s on 16 vCPUs (Intel Xeon).", "melt, quench and vibrations of the glass with PET-MAD, 6 runs (99 atoms): 1,696 to 2,419 s each on 4 vCPUs (AMD EPYC).", "r²SCAN relaxation of the glass in our DFT code, 6 runs (99 atoms): 115 to 508 s each on 16 vCPUs (AMD EPYC, Intel Xeon).", "levels of the glass in our DFT code, once with HSE06 and twice with dielectric-dependent PBE0, 6 runs (99 atoms): 220 to 436 s each on 16 vCPUs (AMD EPYC, Intel Xeon).", "melt and quench of the insulator on the channel with PET-MAD, 10 runs (273 atoms): 1,148 to 1,526 s each on 16 vCPUs (AMD EPYC).", "r²SCAN relaxation of the stack in our DFT code, 10 runs (369 atoms): 301 to 759 s each on 16 vCPUs (Intel Xeon)."]}